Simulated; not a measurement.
{"formula": "MnPd3Ga", "space_group": "C2/c", "property": "plasma frequency and Fermi velocity", "method": {"name": "r²SCAN", "program": "The DFT code and BoltzTraP2 26.3.1", "known_error": "In our tests on 28 metals, its plasma frequencies missed the measured ones by 13% in the median and were mostly too high, most of all in the magnets Fe and FeSn, at 1.7 and 2.6 times the measured."}, "notes": ["BoltzTraP2 interpolated the bands from 8209 irreducible k-points. The sums over the Fermi surface are at 300 K, without spin–orbit coupling, averaged over magnetic domains. The plasma frequency is Drude's, unscreened. All electrons are taken to have one mean free path λ, which isn't calculated. Correlations that make electrons heavier are left out.", "These are the figures of the magnetic order that is given, and can change much with that order.", "The remaining notes are on the crystal's structure and ground state.", "r²SCAN can give a metal moments that are too large, or that the real one lacks, and can choose the wrong order."], "caution": "The crystal's structure or ground state is in some doubt; see the notes after the results.", "structure": {"cell": {"a": 4.441, "b": 15.085, "c": 4.441, "beta": 99.07}, "sites": [["Mn", "4e", 0, 0.1486, 0.25], ["Pd", "4e", 0, 0.5582, 0.25], ["Pd", "4e", 0, 0.7497, 0.25], ["Pd", "4e", 0, 0.9415, 0.25], ["Ga", "4e", 0, 0.3546, 0.25]], "relaxed_in": "r²SCAN", "starting_structure": "a calculated one from the Alexandria database"}, "values": {"plasma_frequency_eV": 4.1, "rms_fermi_velocity_1e5_m_per_s": 5.28, "resistivity_times_mean_free_path_1e-16_ohm_m2": 16.4, "lowest_plasma_frequency_eV": 3.5, "highest_plasma_frequency_eV": 4.5, "resistivity_times_mean_free_path_along_best_axis_1e-16_ohm_m2": 13.9, "resistivity_times_mean_free_path_along_worst_axis_1e-16_ohm_m2": 21.6}, "ground_state": {"method": "r²SCAN", "program": "dft", "energy_above_hull_meV_per_atom": 54, "magnetic_order": "antiferromagnetic"}, "notes_on_the_results": {"notes": ["The plasma frequency is 4.50 eV at 7° from [10−1], 4.23 along b and 3.50 at 7° from [101], with a root mean square of 4.10. On their own k-mesh, these sums have 0.34 states per eV and atom at the Fermi level.", "The resistivity times λ is 13.9 × 10⁻¹⁶ Ω m² at 4° from [10−1], 15.5 along b and 21.6 at 4° from [101], with a harmonic mean of 16.4.", "The remaining notes are on the crystal's structure and ground state.", "In its magnetic order, a distortion strains the crystal by up to 0.2% and shifts atoms by up to 0.01 Å, which is averaged out in the structure that is given."]}, "run_times": {"this_property": ["r²SCAN single point with band energies, 54 runs (20 atoms, 336 k-points, spin-polarised): from 1.7 min (bands at 122 k-points) to 4.2 min (bands at 283 k-points) on 16 vCPUs, summing to 2.2 h.", "BoltzTraP2, band interpolation and Boltzmann transport, 4 runs (20 atoms): from 4 s (14 bands, 122 irreducible k-points) to 62 s (16 bands, 2,841 irreducible k-points) on 4 vCPUs (AMD EPYC), summing to 87 s.", "BoltzTraP2, band interpolation and Boltzmann transport (20 atoms, 16 bands, 8,209 irreducible k-points): 2.5 min on 32 vCPUs (AMD EPYC).", "Together these used 37 vCPU-hours."]}}